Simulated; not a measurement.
{"formula": "CuMgP2O7", "space_group": "P2_1/c", "property": "band gap", "method": {"name": "HSE06, without phonons or spin–orbit coupling", "program": "dft", "known_error": "In our tests on nine magnetic oxides of copper, HSE06's gap was always wider than the measured one, by 1.4 eV on average."}, "notes": ["Excitations within a partly filled d shell can absorb light far below this gap.", "Coordinates of k are in the reciprocal axes of the conventional cell.", "The remaining notes are on the crystal's structure and ground state.", "r²SCAN can choose the wrong magnetic order, or give one to a crystal that really has none."], "values": {"band_gap_eV": 4.3, "gap_type": "indirect, but nearly direct", "valence_top_at": "zone-boundary point k = (0.5, 0, 0)", "conduction_bottom_at": "zone-boundary point k = (0, 0.5, 0)", "least_direct_gap_eV": 4.32, "least_direct_gap_at": "zone-boundary point k = (0.5, 0.5, 0)", "sizes_of_the_largest_moments_within_atomic_spheres_μB": {"Cu": 0.79}}, "structure": {"cell": {"a": 6.887, "b": 8.222, "c": 9.046, "beta": 112.4}, "sites": [["Cu", "4e", 0.2152, 0.0583, 0.342], ["Mg", "4e", 0.2632, 0.0684, 0.8913], ["P", "4e", 0.0445, 0.7246, 0.9731], ["P", "4e", 0.4469, 0.7297, 0.2621], ["O", "4e", -0.0027, 0.5885, 0.8483], ["O", "4e", 0.0758, 0.6123, 0.4105], ["O", "4e", 0.1211, 0.2337, 0.4519], ["O", "4e", 0.2552, 0.6626, 0.1096], ["O", "4e", 0.3721, 0.2404, 0.2974], ["O", "4e", 0.3949, 0.6079, 0.8131], ["O", "4e", 0.4849, 0.5969, 0.3859]], "relaxed_in": "r²SCAN", "starting_structure": "a calculated one from the Alexandria database"}, "ground_state": {"method": "r²SCAN", "program": "dft", "energy_above_hull_meV_per_atom": 0, "band_gap_eV": 1.81, "magnetic_order": "antiferromagnetic"}, "run_times": {"this_property": ["HSE06 single point with band energies (44 atoms, 20 k-points, bands at 8 k-points, spin-polarised): 93 s on 32 vCPUs (AMD EPYC)."]}}